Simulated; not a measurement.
{"series": "Permittivity and gap: a (hkl) superlattice of anatase TiO₂ and SnO₂, with 3 and 1 planes of cations in turn, stress-free", "what_changes": "the layers' plane", "about": "These values are gathered from the members' own records, and the series may have further members that aren't given here. A pair of members is compared in the methods that have both. The methods disagree on it if two put it in opposite orders, each by more than any stated margin, and it's otherwise too close to tell if one is within that margin. Signs are counted likewise. A percentage is null where the mean size is within the margin. Agreement between methods doesn't show that they're right.", "quantities": [{"quantity": "1000 over the static permittivity normal to the layers", "methods_and_checks": ["DFT in VASP at 0 K, in small ordered cells, from structures that the learned potential PET-MAD proposed. Each functional has its own relaxations. A ferroelectric cell's permittivity is that of one frozen domain. So a dopant or strain that makes it more polar can lower it here, and yet raise it at room temperature, by bringing the Curie point nearer. No such permittivity has a check against measurements. Of the checks against measurements that bear on such cells, r²SCAN+rVV10 passed 1 and missed 2, as the members' records say. None was of a superlattice."], "members": [{"member": "(001)", "r²SCAN+rVV10": 54.9, "PBEsol": 53.4, "LDA": 56.0}, {"member": "(100)", "r²SCAN+rVV10": 18.1, "PBEsol": 15.8, "LDA": 20.6}], "agreement": {"margin": 0.6, "all methods": {"on_each_member's_sign": {"agree": 2, "disagree": 0}, "on_each_pair's_order": {"agree": 1, "disagree": 0}}, "PBEsol against r²SCAN+rVV10": {"on_each_member's_sign": {"agree": 2, "disagree": 0}, "on_each_pair's_order": {"agree": 1, "disagree": 0}, "mean_difference": -1.9, "mean_absolute_difference_as_percent_of_the_mean_size": 5.2, "mean_absolute_difference_in_changes_between_members_as_percent_of_their_mean_size": 2.2}, "LDA against r²SCAN+rVV10": {"on_each_member's_sign": {"agree": 2, "disagree": 0}, "on_each_pair's_order": {"agree": 1, "disagree": 0}, "mean_difference": 1.8, "mean_absolute_difference_as_percent_of_the_mean_size": 4.9, "mean_absolute_difference_in_changes_between_members_as_percent_of_their_mean_size": 3.8}}}, {"quantity": "1000 over the mean static permittivity", "methods_and_checks": ["DFT in VASP at 0 K, in small ordered cells, from structures that the learned potential PET-MAD proposed. Each functional has its own relaxations. A ferroelectric cell's permittivity is that of one frozen domain. So a dopant or strain that makes it more polar can lower it here, and yet raise it at room temperature, by bringing the Curie point nearer. No such permittivity has a check against measurements. Of the checks against measurements that bear on such cells, r²SCAN+rVV10 passed 1 and missed 2, as the members' records say. None was of a superlattice."], "members": [{"member": "(001)", "r²SCAN+rVV10": 21.9, "PBEsol": 19.6, "LDA": 25.0}, {"member": "(100)", "r²SCAN+rVV10": 22.0, "PBEsol": 19.3, "LDA": 24.4}], "agreement": {"margin": 0.4, "all methods": {"on_each_member's_sign": {"agree": 2, "disagree": 0}, "on_each_pair's_order": {"agree": 0, "disagree": 0, "too_close_to_tell": 1}}, "PBEsol against r²SCAN+rVV10": {"on_each_member's_sign": {"agree": 2, "disagree": 0}, "on_each_pair's_order": {"agree": 0, "disagree": 0, "too_close_to_tell": 1}, "mean_difference": -2.5, "mean_absolute_difference_as_percent_of_the_mean_size": 11.4, "mean_absolute_difference_in_changes_between_members_as_percent_of_their_mean_size": null}, "LDA against r²SCAN+rVV10": {"on_each_member's_sign": {"agree": 2, "disagree": 0}, "on_each_pair's_order": {"agree": 0, "disagree": 0, "too_close_to_tell": 1}, "mean_difference": 2.75, "mean_absolute_difference_as_percent_of_the_mean_size": 12.5, "mean_absolute_difference_in_changes_between_members_as_percent_of_their_mean_size": null}}}, {"quantity": "the permittivity between fields of ±1 MV/cm normal to the layers", "methods_and_checks": ["DFT in VASP at 0 K, in small ordered cells, from structures that the learned potential PET-MAD proposed. Each functional has its own relaxations. Of the checks against measurements that bear on such cells, r²SCAN+rVV10 passed none and missed 1, as the members' records say. None was of a superlattice."], "members": [{"member": "(001)", "r²SCAN+rVV10": 18.2, "PBEsol": 18.7, "LDA": 17.9}, {"member": "(100)", "r²SCAN+rVV10": 53.9, "PBEsol": 60.4, "LDA": 48.1}], "agreement": {"margin": 1.4, "all methods": {"on_each_member's_sign": {"agree": 2, "disagree": 0}, "on_each_pair's_order": {"agree": 1, "disagree": 0}}, "PBEsol against r²SCAN+rVV10": {"on_each_member's_sign": {"agree": 2, "disagree": 0}, "on_each_pair's_order": {"agree": 1, "disagree": 0}, "mean_difference": 3.5, "mean_absolute_difference_as_percent_of_the_mean_size": 9.7, "mean_absolute_difference_in_changes_between_members_as_percent_of_their_mean_size": 16.8}, "LDA against r²SCAN+rVV10": {"on_each_member's_sign": {"agree": 2, "disagree": 0}, "on_each_pair's_order": {"agree": 1, "disagree": 0}, "mean_difference": -3.05, "mean_absolute_difference_as_percent_of_the_mean_size": 8.5, "mean_absolute_difference_in_changes_between_members_as_percent_of_their_mean_size": 15.4}}}, {"quantity": "the gap, in eV", "methods_and_checks": ["DFT in VASP at 0 K, in small ordered cells, from structures that the learned potential PET-MAD proposed. Each functional has its own relaxations, but for the hybrids and any G₀W₀, which are on the r²SCAN+rVV10 structures. Of the checks against measurements that bear on such cells, HSE06 passed 1 and missed none, as the members' records say. None was of a superlattice."], "members": [{"member": "(001)", "r²SCAN+rVV10": 2.52, "PBEsol": 2.14, "LDA": 2.12, "HSE06": 3.69, "dielectric-dependent hybrid": 3.66}, {"member": "(100)", "r²SCAN+rVV10": 2.63, "PBEsol": 2.24, "LDA": 2.22, "HSE06": 3.79, "dielectric-dependent hybrid": 3.8}], "agreement": {"margin": 0.02, "all methods": {"on_each_member's_sign": {"agree": 2, "disagree": 0}, "on_each_pair's_order": {"agree": 1, "disagree": 0}}, "PBEsol against r²SCAN+rVV10": {"on_each_member's_sign": {"agree": 2, "disagree": 0}, "on_each_pair's_order": {"agree": 1, "disagree": 0}, "mean_difference": -0.385, "mean_absolute_difference_as_percent_of_the_mean_size": 15.0, "mean_absolute_difference_in_changes_between_members_as_percent_of_their_mean_size": 9.1}, "LDA against r²SCAN+rVV10": {"on_each_member's_sign": {"agree": 2, "disagree": 0}, "on_each_pair's_order": {"agree": 1, "disagree": 0}, "mean_difference": -0.405, "mean_absolute_difference_as_percent_of_the_mean_size": 15.7, "mean_absolute_difference_in_changes_between_members_as_percent_of_their_mean_size": 9.1}, "HSE06 against r²SCAN+rVV10": {"on_each_member's_sign": {"agree": 2, "disagree": 0}, "on_each_pair's_order": {"agree": 1, "disagree": 0}, "mean_difference": 1.17, "mean_absolute_difference_as_percent_of_the_mean_size": 45.2, "mean_absolute_difference_in_changes_between_members_as_percent_of_their_mean_size": 9.1}, "dielectric-dependent hybrid against r²SCAN+rVV10": {"on_each_member's_sign": {"agree": 2, "disagree": 0}, "on_each_pair's_order": {"agree": 1, "disagree": 0}, "mean_difference": 1.16, "mean_absolute_difference_as_percent_of_the_mean_size": 44.9, "mean_absolute_difference_in_changes_between_members_as_percent_of_their_mean_size": 27.3}}}]}